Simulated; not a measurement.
{"material": "amorphous Si₃₆B₃₅Y₂₉ oxide", "nominal_atomic_percent": {"B": 13.06, "O": 62.69, "Si": 13.43, "Y": 10.82}, "how_its_cells_were_made": "The learned potential PET-MAD-S 1.6 cooled 6 melts of about 100 atoms (starting temperature 4000 to 4400 K) at 110 to 120 K/ps, with its pressure corrected to DFT's, to 45% of their starting temperature, and then to 300 K in a few ps. VASP, in r²SCAN+rVV10 without spin, then relaxed each glass's atoms and volume at 0 K. Springs kept the hot anions from pairing. So fast a quench leaves more disorder than a real glass has, and the composition may really crystallise or unmix.", "cell": "Number 2 of 6. One cell's values scatter about the glass's.", "atoms_in_the_cell": {"B": 13, "O": 64, "Si": 14, "Y": 11}, "structure": {"method": "A learned potential's quench, last relaxed in r²SCAN+rVV10 by our DFT code.", "cubic_cell_side_angstrom": 10.696, "positions_angstrom": {"B": [[1.63, 4.6, 4.43], [8.89, 1.31, 7.74], [10.53, 8.57, 1.96], [4.62, 9.18, 0.43], [4.9, 8.32, 8.71], [0.08, 0.69, 9.39], [7.36, 7.48, 5.69], [1.77, 7.29, 7.46], [7.37, 1.45, 1.83], [8.81, 7.24, 0.95], [4.39, 3.06, 2.08], [4.98, 7.96, 2.64], [6.73, 2.28, 4.05]], "O": [[1.38, 0.36, 6.38], [3.5, 4.79, 8.72], [10.02, 9.23, 5.75], [6.7, 0.29, 1.86], [0.4, 7.05, 7.05], [2.24, 8.68, 7.3], [0.91, 5.76, 4.48], [3.9, 4.29, 1.74], [1.34, 4.43, 0.67], [1.79, 6.94, 8.97], [6.75, 4.0, 7.08], [4.59, 7.03, 9.09], [0.58, 1.53, 10.5], [7.15, 4.18, 9.68], [5.14, 8.6, 7.44], [7.67, 7.41, 1.7], [1.4, 10.61, 9.07], [2.03, 3.99, 5.56], [7.44, 2.44, 2.87], [6.37, 5.13, 1.19], [3.59, 0.21, 7.76], [6.46, 6.46, 5.67], [4.82, 2.11, 9.2], [3.99, 2.48, 3.29], [10.03, 3.66, 10.38], [2.78, 2.73, 7.49], [9.88, 10.4, 9.86], [8.98, 1.8, 6.4], [1.88, 2.18, 1.56], [2.09, 8.2, 4.47], [9.75, 3.46, 4.63], [8.69, 7.01, 6.02], [0.66, 9.65, 2.02], [10.27, 1.46, 8.31], [4.8, 9.26, 9.76], [5.5, 6.76, 3.09], [9.71, 8.3, 0.94], [3.28, 5.96, 0.25], [2.73, 6.36, 6.83], [6.34, 3.44, 4.72], [9.25, 8.26, 8.27], [2.63, 0.5, 3.18], [4.14, 10.36, 0.94], [5.08, 2.01, 6.58], [7.39, 9.57, 9.83], [8.46, 10.6, 7.68], [7.88, 2.01, 8.54], [10.17, 2.83, 2.07], [9.09, 4.41, 7.73], [10.6, 7.69, 3.05], [2.22, 6.5, 2.4], [6.43, 1.04, 4.49], [5.14, 2.42, 1.19], [4.61, 8.83, 3.6], [0.99, 1.93, 4.16], [9.13, 6.12, 0.26], [7.89, 5.33, 3.24], [7.1, 8.75, 5.39], [4.94, 8.14, 1.25], [1.14, 4.44, 7.79], [4.3, 4.56, 6.27], [7.86, 1.9, 0.65], [1.95, 4.01, 3.22], [9.56, 0.75, 3.81]], "Si": [[5.49, 3.5, 6.17], [2.72, 4.51, 7.13], [1.31, 7.08, 3.63], [10.13, 2.26, 3.62], [9.82, 7.99, 6.75], [2.52, 5.17, 1.53], [2.09, 10.27, 7.61], [4.03, 1.76, 7.82], [3.21, 6.26, 9.38], [8.73, 9.64, 9.01], [2.3, 2.2, 3.15], [0.47, 2.96, 0.67], [7.79, 3.63, 8.32], [6.83, 6.15, 2.34]], "Y": [[4.47, 7.49, 5.73], [1.94, 0.1, 0.75], [10.51, 5.44, 9.15], [5.07, 4.17, 10.36], [6.35, 0.7, 10.22], [8.24, 4.86, 5.37], [0.47, 2.59, 6.62], [8.34, 4.06, 1.03], [4.85, 0.22, 3.07], [8.21, 10.63, 5.41], [0.93, 10.14, 4.38]]}}, "density": {"method": "The volume that VASP's r²SCAN+rVV10 gave after the learned potential's quench.", "known_error": "It was 4% from the measured density (root mean square) in 45 oxide glasses and dense films.", "g_per_cm3": 3.44}, "thermal_conductivity": {"method": "Calculated by the harmonic theory of Allen and Feldman, in r²SCAN+rVV10 without spin, by our plane-wave PAW DFT code. That relaxed the cell's atoms again at its volume, to 0.003 eV/Å, and found its force constants by perturbation theory, at 500 eV and Γ. They were interpolated to 4×4×4 wavevectors, with the long-ranged forces of the Born charges. A mode's diffusivity sums its couplings to the others by the heat flux, and we gave that sum's delta function a Gaussian's standard deviation of 1.5 meV, which is four spacings of the lower half of the modes. The modes have Bose–Einstein statistics, and the structure is frozen at every temperature. Anharmonicity, the long free paths of sound waves, any electrons' heat and a film's interfaces are left out.", "known_error": "It usually reads low, and it failed its check on films. For about 55 bulk oxide glasses at room temperature, it gave a median 0.8 of the measured value, and 0.65 to 1.1 for eight in ten. About a quarter of those were measured as diffusivities, which we multiplied by our own heat capacities. For 19 oxide and nitride films the median was 0.8 too, but that range was 0.5 to 1.6, and it predicted the changes between one laboratory's films no better than assuming none. In–Zn and In–Ga–Zn oxides read 0.45 to 0.75, and no oxide of Hf or Zr could be checked. Other temperatures are nearly unchecked, and the cold values can be much lower still, as Si₃N₄'s was at 100 K.", "cautions": ["Some of these results are doubtful; see the notes after them."], "at_300_k_w_per_m_k": 0.717, "along_x_y_and_z_at_300_k_w_per_m_k": [0.722, 0.713, 0.716], "by_temperature_w_per_m_k": {"100 K": 0.381, "150 K": 0.511, "200 K": 0.601, "250 K": 0.667, "300 K": 0.717, "400 K": 0.786, "500 K": 0.829, "600 K": 0.858}, "notes_on_the_results": {"cautions": ["In this cell, some interpolated modes away from Γ are imaginary, and are left out."]}}, "dielectric_response": {"method": "Perturbation theory in r²SCAN+rVV10 by our DFT code, on a shifted 2×2×2 mesh, with the ions' part from the harmonic modes at Γ. One soft mode can dominate that part in a cell.", "known_error": "These weren't themselves checked against measurements. In 356 oxide cells both constants were a median 2% above those of a method in VASP, whose static constant erred by about 25% against measured oxides. That one was 1.6 to 1.8 times too high for five of nine films with much La or Zr, and only 0.4 to 0.6 of the four highest measured constants, those of Nb₂O₅, SrTa₂O₆, LaLuO₃ and a bismuth borate.", "electronic_dielectric_constant": 2.87, "static_dielectric_constant": 10.0, "mean_born_charges_e": {"B": 2.26, "O": -1.83, "Si": 3.37, "Y": 3.68}}, "run_times": ["r²SCAN+rVV10 relaxation, perturbation theory with a field and Allen–Feldman sums in our DFT code (102 atoms): 425 s on 16 vCPUs (AMD EPYC)."]}